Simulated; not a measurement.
{"formula": "Sc9Hf2Zr", "space_group": "P4/mmm", "property": "a calculation that gave no result", "of": {"calculation": "a calculation of field gradients", "settings": {"element": "Sc", "spin_orbit": false}}, "method": {"name": "a calculation of field gradients, for the crystal as relaxed in r²SCAN", "program": "dft"}, "notes": ["The remaining notes are on the crystal's structure and ground state.", "r²SCAN can give a metal moments that are too large, or that the real one lacks, and can choose the wrong order."], "caution": "The crystal's structure or ground state is in some doubt; see the notes after the results.", "structure": {"cell": {"a": 4.683, "c": 13.19}, "sites": [["Sc", "1a", 0, 0, 0], ["Sc", "2e", 0, 0.5, 0.5], ["Sc", "2g", 0, 0, 0.3334], ["Sc", "4i", 0, 0.5, 0.1682], ["Hf", "2h", 0.5, 0.5, 0.3336], ["Zr", "1c", 0.5, 0.5, 0]], "relaxed_in": "r²SCAN", "starting_structure": "a calculated one from the Alexandria database"}, "ground_state": {"method": "r²SCAN", "program": "dft", "energy_above_hull_meV_per_atom": 113, "magnetic_order": "ferrimagnetic", "kind_of_order_is_decided_in_this_method": false}, "notes_on_the_results": {"notes": ["The electrons settled in another state when they were calculated again.", "The remaining notes are on the crystal's structure and ground state.", "In its magnetic order, a distortion shifts atoms by up to 0.02 Å, which is averaged out in the structure that is given."]}, "run_times": {"this_calculation": ["r²SCAN single point with electric field gradients, 3 runs (12 atoms, spin-polarised): from 3.4 min (324 k-points) to 5.9 min (726 k-points) on 16 vCPUs (AMD EPYC), summing to 14 min."]}}